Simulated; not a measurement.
{"formula": "ScPd8", "space_group": "I4/mmm", "property": "optical response and colour of a metal", "method": {"name": "r²SCAN", "program": "dft", "known_error": "In our tests on 21 metals, its reflectance near 633 nm missed the measured one by 4 percentage points in the median, but by 19 to 28 in copper, TiN and AuAl₂, and in an earlier test by 38 in VN."}, "notes": ["The spectrum is that of independent particles, without local fields or spin–orbit coupling. The free electrons' damping isn't calculated, but taken as 0.1 eV. The transitions between bands are smeared by 0.1 eV, and their lifetimes, which would smooth peaks and dips, are left out.", "A reflectance is a flat surface's at normal incidence, and the colour is that of its mirror reflection in daylight. They and ε are means over polarisations. The film is free-standing and has that mean ε, and the sunlight is AM1.5G. The sphere is far smaller than the wavelength, and a value for a range is a mean over photon energy. The dip is the lowest clear local minimum from 390 to 750 nm, and its place is only rough.", "The lowest plasmon is taken as the first energy at which ε₁ rises through zero with an ε₂ under 2, or under 5 if that zero is sharp. The strongest peak of energy loss can lie far higher. Over 8 eV ε₁ often grazes zero, so the plasmon can be many eV wide, and another zero could have counted. Its energy hasn't been tested against measurement."], "values": {"unscreened_plasma_energy_of_free_electrons_eV": 5.09, "least_unscreened_plasma_energy_over_polarisations_eV": 5.03, "polarisation_of_plasmon_and_onset": "none, as they are those of the mean ε", "lowest_plasmon_eV": 8.42, "interband_onset_eV": null, "reflectance_percent": {"450 nm": 51, "550 nm": 57, "633 nm": 62, "650 nm": 63}, "permittivity_at_633_nm": {"ε1": -7.8, "ε2": 17}, "dip_in_reflectance": {"wavelength_nm": 440, "reflectance_percent": 51}, "interband_ε2": {"0.5 eV": 61, "0.75 eV": 49, "1 eV": 43, "1.25 eV": 34, "1.5 eV": 26, "2 eV": 17, "3 eV": 15, "5 eV": 5.5}, "plasmonic_quality_−ε1/ε2_at_633_nm": 0.45, "colour_CIELAB": {"L*": 80, "a*": 1, "b*": 5, "C*": 5}, "sunlight_absorbed_by_an_opaque_piece_percent": 34, "daylight_through_a_10_nm_film_percent": 26, "width_of_hyperbolic_range_eV": 0.0, "absorption_of_a_small_sphere_in_water_um2_per_um3": {"400 to 700 nm": 16, "700 to 1350 nm": 4.2}, "mean_interband_ε2_from_800_to_2500_nm": 42}, "structure": {"cell": {"a": 8.36, "c": 3.928}, "sites": [["Sc", "2a", 0, 0, 0], ["Pd", "8h", 0.3333, 0.3333, 0], ["Pd", "8i", 0.3326, 0, 0]], "relaxed_in": "r²SCAN", "starting_structure": "a calculated one, made by putting other elements into a structure from the Materials Project or the Crystallography Open Database and relaxing it with the learned potential PET-OMat"}, "ground_state": {"method": "r²SCAN", "program": "dft", "energy_above_hull_meV_per_atom": 0, "magnetic_order": "none"}, "notes_on_the_results": {"notes": ["The free electrons' plasma energy is 5.09 eV (5.0 across c and 5.2 along c). With the transitions between bands, the lowest plasmon lies at 8.42 eV, where the mean ε₁ rises through zero and ε₂, with the free electrons' part, is 1.4.", "The mean ε₂ of the transitions between bands is already over 1 at 0.3 eV, the lowest energy that is looked at, so no onset is given. A clear window, in which it stays under 1 just above the plasmon, is looked for only where the plasmon lies under 5 eV.", "At 633 nm, depending on the polarisation, it reflects 60% across c and 65% along c, a contrast of 5 points.", "The absorption of a small sphere of it in water has no strong, clear peak between 0.5 and 5 eV, but rises to 97 μm² per μm³ by 5 eV. The sphere's plasmon needs ε₁ near −3.5 and a small ε₂."]}, "run_times": {"this_property": ["r²SCAN single point with independent-particle optics (9 atoms, 648 k-points, 169 bands, k·p interpolation between the k-points): 2.3 min on 4 vCPUs (AMD EPYC)."]}}